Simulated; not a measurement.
{"material": "amorphous Si₄₉Al₂₆B₂₅ oxide", "nominal_atomic_percent": {"Al": 9.47, "B": 9.11, "O": 63.57, "Si": 17.85}, "how_its_cells_were_made": "The learned potential PET-MAD-S 1.6 cooled 6 melts of about 99 atoms (starting temperature 4000 to 4500 K) at 110 to 120 K/ps, with its pressure corrected to DFT's, to 45% of their starting temperature, and then to 300 K in a few ps. VASP, in r²SCAN+rVV10 without spin, then relaxed each glass's atoms and volume at 0 K. Springs kept the hot anions from pairing. So fast a quench leaves more disorder than a real glass has, and the composition may really crystallise or unmix.", "cell": "Number 3 of 6. One cell's values scatter about the glass's.", "atoms_in_the_cell": {"Al": 9, "B": 9, "O": 63, "Si": 18}, "structure": {"method": "A learned potential's quench, last relaxed in r²SCAN+rVV10 by our DFT code.", "cubic_cell_side_angstrom": 10.776, "positions_angstrom": {"Al": [[4.41, 1.81, 10.78], [10.17, 1.39, 1.16], [4.29, 2.9, 5.2], [2.23, 2.61, 1.21], [1.17, 2.64, 6.48], [8.44, 0.71, 9.6], [6.19, 9.44, 8.86], [3.65, 5.31, 0.21], [10.72, 4.42, 1.63]], "B": [[10.37, 9.59, 10.45], [4.78, 2.32, 8.03], [6.96, 10.36, 4.14], [9.86, 3.17, 8.51], [5.75, 7.41, 0.02], [6.71, 7.86, 2.1], [3.14, 6.58, 2.91], [7.93, 7.16, 9.62], [3.22, 9.11, 2.33]], "O": [[0.73, 7.02, 8.14], [4.0, 7.62, 5.88], [8.71, 6.88, 4.13], [7.0, 0.16, 8.92], [2.38, 9.19, 1.25], [3.17, 7.71, 8.56], [9.83, 5.96, 6.53], [4.33, 1.65, 9.07], [2.97, 5.94, 4.15], [0.49, 2.8, 0.88], [5.67, 10.2, 4.52], [5.21, 4.24, 5.66], [9.47, 2.02, 9.13], [8.43, 1.14, 0.7], [8.26, 6.78, 8.38], [5.82, 8.22, 1.13], [10.06, 9.1, 3.83], [7.87, 9.78, 4.99], [3.36, 7.96, 3.02], [4.68, 9.47, 9.76], [5.97, 8.69, 7.33], [0.08, 8.34, 10.6], [6.37, 6.82, 2.89], [9.97, 0.41, 5.44], [0.38, 2.54, 4.84], [9.34, 9.97, 9.74], [2.61, 5.67, 6.92], [2.51, 3.36, 5.3], [7.92, 8.51, 2.24], [5.1, 6.27, 10.63], [5.53, 3.45, 8.11], [4.76, 1.81, 3.95], [8.66, 6.91, 10.73], [2.33, 2.33, 2.9], [5.39, 6.07, 7.57], [3.12, 5.89, 1.77], [9.15, 4.08, 2.23], [4.35, 1.82, 6.74], [0.08, 3.26, 7.58], [3.6, 10.03, 7.46], [3.64, 3.43, 0.48], [8.61, 2.52, 4.39], [9.95, 8.66, 6.45], [1.25, 7.36, 5.57], [2.56, 5.42, 9.61], [2.09, 9.94, 9.53], [0.92, 4.49, 3.09], [7.28, 4.71, 4.05], [6.5, 6.91, 5.47], [7.0, 2.75, 2.32], [1.84, 1.22, 7.12], [0.32, 10.69, 0.43], [5.74, 1.11, 0.82], [3.16, 0.16, 5.1], [7.53, 4.68, 6.9], [7.29, 0.25, 2.97], [6.72, 7.86, 9.78], [10.23, 7.25, 2.04], [9.23, 4.38, 8.78], [0.16, 5.56, 0.35], [2.77, 1.04, 0.51], [10.24, 1.13, 2.84], [3.83, 10.29, 2.68]], "Si": [[3.39, 9.25, 8.85], [0.04, 7.27, 6.67], [8.04, 3.56, 3.24], [3.18, 0.54, 6.66], [10.21, 6.97, 0.45], [9.47, 9.64, 5.25], [5.92, 4.63, 7.04], [9.23, 7.95, 3.06], [2.74, 6.65, 5.59], [2.25, 6.38, 8.38], [1.59, 3.31, 3.9], [7.05, 1.27, 1.72], [4.36, 0.25, 4.01], [8.77, 5.42, 7.64], [7.2, 6.3, 4.19], [5.45, 7.39, 6.6], [9.9, 1.58, 4.32], [1.98, 10.4, 0.28]]}}, "density": {"method": "The volume that VASP's r²SCAN+rVV10 gave after the learned potential's quench.", "known_error": "It was 4% from the measured density (root mean square) in 45 oxide glasses and dense films.", "g_per_cm3": 2.46}, "thermal_conductivity": {"method": "Calculated by the harmonic theory of Allen and Feldman, in r²SCAN+rVV10 without spin, by our plane-wave PAW DFT code. That relaxed the cell's atoms again at its volume, to 0.003 eV/Å, and found its force constants by perturbation theory, at 500 eV and Γ. They were interpolated to 4×4×4 wavevectors, with the long-ranged forces of the Born charges. A mode's diffusivity sums its couplings to the others by the heat flux, and we gave that sum's delta function a Gaussian's standard deviation of 1.6 meV, which is four spacings of the lower half of the modes. The modes have Bose–Einstein statistics, and the structure is frozen at every temperature. Anharmonicity, the long free paths of sound waves, any electrons' heat and a film's interfaces are left out.", "known_error": "It usually reads low, and it failed its check on films. For about 55 bulk oxide glasses at room temperature, it gave a median 0.8 of the measured value, and 0.65 to 1.1 for eight in ten. About a quarter of those were measured as diffusivities, which we multiplied by our own heat capacities. For 19 oxide and nitride films the median was 0.8 too, but that range was 0.5 to 1.6, and it predicted the changes between one laboratory's films no better than assuming none. In–Zn and In–Ga–Zn oxides read 0.45 to 0.75, and no oxide of Hf or Zr could be checked. Other temperatures are nearly unchecked, and the cold values can be much lower still, as Si₃N₄'s was at 100 K.", "at_300_k_w_per_m_k": 0.821, "along_x_y_and_z_at_300_k_w_per_m_k": [0.851, 0.833, 0.779], "by_temperature_w_per_m_k": {"100 K": 0.391, "150 K": 0.552, "200 K": 0.668, "250 K": 0.755, "300 K": 0.821, "400 K": 0.914, "500 K": 0.973, "600 K": 1.01}}, "dielectric_response": {"method": "Perturbation theory in r²SCAN+rVV10 by our DFT code, on a shifted 2×2×2 mesh, with the ions' part from the harmonic modes at Γ. One soft mode can dominate that part in a cell.", "known_error": "These weren't themselves checked against measurements. In 356 oxide cells both constants were a median 2% above those of a method in VASP, whose static constant erred by about 25% against measured oxides. That one was 1.6 to 1.8 times too high for five of nine films with much La or Zr, and only 0.4 to 0.6 of the four highest measured constants, those of Nb₂O₅, SrTa₂O₆, LaLuO₃ and a bismuth borate.", "electronic_dielectric_constant": 2.37, "static_dielectric_constant": 4.8, "mean_born_charges_e": {"Al": 2.72, "B": 2.27, "O": -1.63, "Si": 3.2}}, "run_times": ["r²SCAN+rVV10 relaxation, perturbation theory with a field and Allen–Feldman sums in our DFT code (99 atoms): 372 s on 16 vCPUs (AMD EPYC)."]}